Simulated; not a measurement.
{"conductor": "Os (hcp)", "space_group": "P6_3/mmc (194)", "shape": "a free-standing wire along [2-1-10]", "atoms_in_the_bare_cut's_repeat": "Os6", "nominal_diameter_nm_at_r²SCAN's_lattice": 0.63, "series": ["The wires of Os (hcp) along [2-1-10]"], "about": "The ballistic conductance counts the channels that are open along the current, with the atoms at rest. It's the most that this perfect periodic structure could pass, with ideal contacts, and isn't a resistivity: a real line conducts far less once it's longer than a mean free path, and roughness can scatter its surface's states most.", "method": "Plane-wave PAW DFT in VASP, in r²SCAN, PBEsol, RPBE and PBEsol+SOC, at 450 eV, with the datasets Os, about 11 Å of vacuum and no dipole correction. The structure is r²SCAN's, and in PBEsol and RPBE it's scaled evenly to that method's own bulk volume, without being relaxed again. PBEsol+SOC adds spin–orbit coupling to PBEsol's converged potential, without further self-consistency. The self-consistent run, which gives the work function, has a Gaussian smearing of 0.06 eV, and k-points that span 60 Å or more. In its fixed potential we took the bands and their slopes at 89 k-points in r²SCAN, on a mesh that is 4 times as fine near the Fermi level. Our own script then continued each level linearly across its cell of that mesh, found the chemical potential at 300 K, and averaged the number of open channels over the electrons' energies. The bulk's values are calculated likewise, along the same direction. The nominal diameter and cross-section are those of a cylinder that holds the conductor's atoms at the bulk's mean volume for an atom. The excess energy is at 0 K, over as much of the bulk crystal as its atoms make. 1 fΩ m² is 10⁻¹⁵ Ω m², and one quantum is 77.5 µS.", "structure_found_by": "Of the round cuts of about this diameter through the crystal, we took the one that breaks the fewest bonds for its girth, by a count of bonds and not by DFT. It keeps r²SCAN's bulk lattice along its axis, in the shortest repeat. PBEsol relaxed all its atoms, both as cut and from a shaken start with no symmetry. The shaken one ended no lower, to within 4 meV, so r²SCAN then relaxed the other. Longer repeats and other packings weren't searched, so it needn't be the lowest form, and a real wire might reconstruct or break up. r²SCAN's relaxation has 0.1 eV of smearing, and k-points that span 40 Å or more. With those it also tried a start with parallel moments and one with mixed signs. The cell is 0.004 eV lower with moments, so it was relaxed again with them, and the other methods start from those. Each method's final run also started from larger moments, whose state is taken, with no further relaxation, if it's over 3 meV lower. r²SCAN was also searched again with its final run's settings, from parallel and mixed moments, and the lowest settled state is taken if it's over 3 meV lower, in that method alone and with no further relaxation. Another magnetic order may be lower still.", "tests": "Our sums gave free electrons' exact conductance within 1% in one, two and three dimensions, but they can miscount at a node or a small gap, usually upwards, unless the mesh there is very fine. Several metals' bulk conductances are within about 1% of those that a second code, our DFT code, gave by another method, and CoSi's and CuAl2's within 3%. A finer mesh moved most tested bulks' by at most about 1%. In six wires, of Cu, Ru, Mo, NiAl, CoSi and NbAs, a cutoff of 600 eV, 5 Å more vacuum or denser k-points in the self-consistent run moved r²SCAN's conductance by at most 1.3%, its excess energy by 0.2% and its work function by 0.09 eV (2%). Two other settings matter more. ", "lab_check": "The conductance hasn't been checked against measurements. The work functions missed our check, on 24 clean faces of ten elements, in films of 1.5 nm or more, against Derry, Kern and Worth's recommended values (as arXiv:1902.07811 quotes them). On average r²SCAN's were 0.28 eV (5.9%) off, PBEsol's 0.20 eV (4.2%) and RPBE's 0.41 eV (8.7%), mostly too low, where our mark was 5%. Their changes between faces were 38 to 43% off, against a mark of 35%, though about 89% had the right sign.", "doubts": ["Some of these results are doubtful; see the notes after them."], "results": {"r²SCAN": {"ballistic_conductance_along": {"[2-1-10]": {"in_quanta_of_2e2_over_h": 4.74, "per_area_of_the_cross_section_per_fOhm_m2": 1.2, "the_bulk's_per_fOhm_m2": 1.17, "over_the_bulk's": 1.02, "quanta_with_the_chemical_potential_shifted_by_eV": {"-0.2": 6.0, "-0.1": 5.76, "+0.1": 5.05, "+0.2": 5.04}}}, "density_of_states_at_the_chemical_potential_per_eV_and_atom_of_the_conductor": 1.01, "the_bulk's_density_of_states": 0.577, "work_function_eV": 4.8, "excess_energy_eV_per_atom": 2.133, "excess_energy_per_nominal_surface_J_m2": 3.81, "moments_in_the_atoms'_spheres_muB": "none", "another_state_of_the_spins": {"from": "larger starting moments", "the_cell's_energy_over_the_state_above_eV": -0.001, "moments_muB": {"least": -0.2, "most": 0.39, "sum": 1.03}}}, "PBEsol": {"lengths_scaled_by": 0.9967, "ballistic_conductance_along": {"[2-1-10]": {"in_quanta_of_2e2_over_h": 5.52, "per_area_of_the_cross_section_per_fOhm_m2": 1.4, "the_bulk's_per_fOhm_m2": 1.19, "over_the_bulk's": 1.18, "quanta_with_the_chemical_potential_shifted_by_eV": {"-0.2": 6.66, "-0.1": 6.01, "+0.1": 5.81, "+0.2": 5.26}, "conductivity_over_the_bulk's_if_all_states_had_one_lifetime": 0.516}}, "density_of_states_at_the_chemical_potential_per_eV_and_atom_of_the_conductor": 1.33, "the_bulk's_density_of_states": 0.59, "work_function_eV": 4.88, "excess_energy_eV_per_atom": 2.234, "excess_energy_per_nominal_surface_J_m2": 4.01, "moments_in_the_atoms'_spheres_muB": "none"}, "RPBE": {"lengths_scaled_by": 1.0085, "ballistic_conductance_along": {"[2-1-10]": {"in_quanta_of_2e2_over_h": 5.2, "per_area_of_the_cross_section_per_fOhm_m2": 1.29, "the_bulk's_per_fOhm_m2": 1.17, "over_the_bulk's": 1.1, "quanta_with_the_chemical_potential_shifted_by_eV": {"-0.2": 6.52, "-0.1": 5.97, "+0.1": 5.55, "+0.2": 5.13}, "conductivity_over_the_bulk's_if_all_states_had_one_lifetime": 0.47}}, "density_of_states_at_the_chemical_potential_per_eV_and_atom_of_the_conductor": 1.31, "the_bulk's_density_of_states": 0.629, "work_function_eV": 4.66, "excess_energy_eV_per_atom": 1.866, "excess_energy_per_nominal_surface_J_m2": 3.27, "moments_in_the_atoms'_spheres_muB": "none"}, "PBEsol+SOC": {"lengths_scaled_by": 0.9967, "ballistic_conductance_along": {"[2-1-10]": {"in_quanta_of_2e2_over_h": 6.16, "per_area_of_the_cross_section_per_fOhm_m2": 1.56, "the_bulk's_per_fOhm_m2": 1.13, "over_the_bulk's": 1.39, "quanta_with_the_chemical_potential_shifted_by_eV": {"-0.2": 6.14, "-0.1": 6.49, "+0.1": 5.23, "+0.2": 5.02}, "conductivity_over_the_bulk's_if_all_states_had_one_lifetime": 0.536}}, "density_of_states_at_the_chemical_potential_per_eV_and_atom_of_the_conductor": 1.65, "the_bulk's_density_of_states": 0.603}}, "agreement_on_the_conductance_per_area": {"[2-1-10]": {"range_across_methods_as_percent_of_their_mean": 27, "it_is": "within 3% of the bulk's in at least one method"}}, "inside_the_wire": {"about": "In r²SCAN. The shares of the conductance along [2-1-10] weigh each state by its projections on the atoms' spheres, which favour d orbitals.", "a_bond_joins_atoms_of_the_ideal_cut_within_A": 3.21, "percent_of_the_bulk's_bonds_lost": 39, "mean_change_in_a_bond's_length_percent": -3.7, "widest_distance_across_between_nuclei_A": 4.6, "percent_of_atoms_that_lost_a_bond": 100, "percent_of_the_conductance_on_those": 100}, "structure_in_r²SCAN": {"repeat_A": [[2.7405, 0.0, 0.0]], "currents'_directions": {"[2-1-10]": [1.0, 0.0, 0.0]}, "atoms_A": [["Os", 1.37, 4.737, 7.015], ["Os", 0.0, 2.444, 7.015], ["Os", 1.37, 3.229, 4.96], ["Os", 0.0, 5.33, 4.948], ["Os", 1.37, 3.229, 9.07], ["Os", 0.0, 5.33, 9.082]]}, "notes_on_the_results": {"doubts": ["The largest moment in r²SCAN was 0.20 μB in the relaxation, and 0.04 μB in a final run from those moments, with a narrower smearing and denser k-points, so the moments are unsure.", "In r²SCAN two starts ended in different states of the spins. "]}, "run_times": ["r²SCAN relaxation of a bulk crystal, in VASP, 2 runs (2 atoms): 18 to 80 s each on 16 vCPUs (AMD EPYC, Intel Xeon).", "r²SCAN bands of a bulk crystal, in VASP (2 atoms): 145 s on 16 vCPUs (AMD EPYC).", "PBEsol relaxation of a bulk crystal, in VASP, 2 runs (2 atoms): 9 to 31 s each on 16 vCPUs (AMD EPYC, Intel Xeon).", "PBEsol bands of a bulk crystal, in VASP (2 atoms): 44 s on 16 vCPUs (Intel Xeon).", "RPBE relaxation of a bulk crystal, in VASP, 2 runs (2 atoms): 13 to 30 s each on 16 vCPUs (AMD EPYC, Intel Xeon).", "RPBE bands of a bulk crystal, in VASP (2 atoms): 77 s on 16 vCPUs (AMD EPYC).", "PBEsol bands with spin–orbit coupling of a bulk crystal, in VASP (2 atoms): 180 s on 16 vCPUs (Intel Xeon).", "PBEsol relaxation of a wire, in VASP, 2 runs (6 atoms): 60 to 79 s each on 16 vCPUs (AMD EPYC, Intel Xeon).", "r²SCAN relaxation of a wire, in VASP, 2 runs (6 atoms): 61 to 117 s each on 16 vCPUs (AMD EPYC, Intel Xeon).", "r²SCAN single point of a wire, in VASP, 5 runs (6 atoms): 127 to 995 s each on 16 vCPUs (AMD EPYC, Intel Xeon).", "r²SCAN bands of a wire, in VASP (6 atoms): 509 s on 16 vCPUs (AMD EPYC).", "r²SCAN single point of a bulk crystal, in VASP (2 atoms): 87 s on 16 vCPUs (AMD EPYC).", "PBEsol bands of a wire, in VASP (6 atoms): 263 s on 16 vCPUs (AMD EPYC).", "PBEsol single point of a wire, in VASP (6 atoms): 42 s on 16 vCPUs (AMD EPYC).", "PBEsol single point of a bulk crystal, in VASP (2 atoms): 45 s on 16 vCPUs (Intel Xeon).", "RPBE bands of a wire, in VASP (6 atoms): 281 s on 16 vCPUs (AMD EPYC).", "RPBE single point of a wire, in VASP (6 atoms): 75 s on 16 vCPUs (AMD EPYC).", "RPBE single point of a bulk crystal, in VASP (2 atoms): 38 s on 16 vCPUs (AMD EPYC).", "PBEsol bands with spin–orbit coupling of a wire, in VASP (6 atoms): 466 s on 16 vCPUs (AMD EPYC)."]}